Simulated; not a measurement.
{"formula": "Na4Pu3SbS8", "space_group": "R-3m", "property": "relaxed structure and formation energy", "method": {"name": "r²SCAN", "program": "dft", "known_error": "On compounds of Pa to Cm in our tests, with or without rVV10, it missed over 50 measured formation enthalpies by 0.07 to 0.08 eV per atom and 147 volumes by 2.2% on average."}, "notes": ["A learned potential took the relaxation's first steps, and DFT finished it. No distortion of lower symmetry was looked for, except any that an order of spins or orbitals brings, so the crystal may be unstable against one.", "The values with spin–orbit coupling rest on a further run, with no atom moved and the spins started along c. All the others leave it out. With Pa to Cm we haven't tested the coupling's effect on the formation energy against measurement, and it can differ much between functionals and between programs.", "The hull is built from a list of measured and predicted phases of these elements, in the same method. Most of those were relaxed by a learned potential and then loosely by DFT, which in a few left the potential's cell as it was.", "In our tests the cohesive energies of Th to Cm missed by up to 1 eV per atom.", "The density takes Pu's mass number as 244.", "A label such as Na1 counts that element's sites, in the structure's order.", "Our list of phases has no other structure of this formula, so none was compared.", "A partly filled 5f shell has several states in r²SCAN, and a calculation can end in one that is up to 0.1 eV per atom above the lowest, with another gap and another ranking of the magnetic orders.", "The moments on plutonium are the spins alone, without the orbital moment, which opposes the spin and is usually as large or larger. The real moments on plutonium, and their order, may be quite different, or they may vanish. With five 5f electrons plutonium's real moment is about 1 μB at most, and with six it is zero, so a larger spin here doesn't mean a larger real moment.", "Plutonium has no stable isotope, so this crystal is radioactive.", "Whether the band gap is direct is left open, since the calculated cell is nearly 4 copies of a smaller one, whose bands it folds together. r²SCAN puts the filled 5f levels of plutonium too high and the empty ones too low, so the real gap may be much wider than r²SCAN's.", "With spin–orbit coupling a gap in r²SCAN is usually too narrow, so it needn't be nearer the real one than the gap without.", "r²SCAN can choose the wrong magnetic order, or give one to a crystal that really has none."], "caution": "Some of these results are doubtful; see the notes after them.", "structure": {"cell": {"a": 8.137, "c": 19.764}, "sites": [["Na", "3a", 0, 0, 0], ["Na", "9e", 0.5, 0, 0], ["Pu", "9d", 0.5, 0, 0.5], ["Sb", "3b", 0, 0, 0.5], ["S", "6c", 0, 0, 0.244], ["S", "18h", 0.1652, 0.8348, 0.5767]], "relaxed_in": "r²SCAN", "before_relaxation": {"source": "a calculated one from the Alexandria database", "space_group": "R-3m", "cell": {"a": 8.089, "c": 19.858}, "sites": [["Na", "3a", 0, 0, 0], ["Na", "9e", 0.5, 0, 0], ["Pu", "9d", 0.5, 0, 0.5], ["Sb", "3b", 0, 0, 0.5], ["S", "6c", 0, 0, 0.2415], ["S", "18h", 0.1666, 0.8334, 0.5758]]}}, "values": {"formation_energy_eV_per_atom": -1.648, "energy_above_hull_meV_per_atom": 7, "cohesive_energy_eV_per_atom": 4.16, "band_gap_eV": 0.86, "density_g_per_cm3": 5.29, "volume_Å3_per_atom": 23.61, "magnetic_order": "ferromagnetic", "kind_of_order_is_decided_in_this_method": false, "net_moment_μB_per_formula_unit": 15.0, "formation_energy_with_spin_orbit_eV_per_atom": -1.631, "band_gap_with_spin_orbit_eV": 0.71, "dimensions_of_bonding": 3, "is_polar": false, "nearest_neighbours_Å": {"Sb–S": 2.78, "Pu–S": 2.8, "Na–S": 2.94}, "neighbours": {"Na1": "6 S at 2.96 Å [NaS₆ octahedron]", "Na2": "6 S at 2.94 Å [NaS₆ octahedron, angles 87 to 93°]", "Pu": "6 S at 2.80 Å [PuS₆ octahedron, angles 86 to 94°]", "Sb": "6 S at 2.78 Å [SbS₆ octahedron, angles 87 to 93°]", "S1": "3 Pu at 2.80 Å and 3 Na at 2.94 Å", "S2": "1 Sb at 2.78 Å, 2 Pu at 2.80 Å and 3 Na (2 at 2.94 and 1 at 2.96 Å)"}, "lowest_mixture_of_other_formulas": [{"formula": "NaPuS2", "space_group": "R-3m", "share_of_atoms": 0.75, "formation_energy_eV_per_atom": -1.938, "structure_is_by_analogy": true}, {"formula": "NaSbS2", "space_group": "C2/c", "share_of_atoms": 0.25, "formation_energy_eV_per_atom": -0.808, "structure_is_from": "the Materials Project"}], "energy_above_that_mixture_meV_per_atom": 7}, "notes_on_the_results": {"notes": ["Through its 6 S, Na1 shares edges with 6 Na and 6 Pu, and corners with 6 Sb. Through its 6 S, Na2 shares edges with 6 Na, 4 Pu and 2 Sb, and corners with 6 Pu. Through its 6 S, Pu shares edges with 6 Na, 4 Pu and 2 Sb, and corners with 6 Na. Through its 6 S, Sb shares edges with 6 Na and 6 Pu, and corners with 6 Na.", "The formation energy is relative to bcc Na, distorted δ-Pu (not its usual form, antiferromagnetic in r²SCAN, unlike the real metal), rhombohedral Sb and orthorhombic S₈.", "The magnetic order is undecided, since the lowest states are too close to rank with confidence.", "Spin–orbit coupling changes the gap by at most a third, and on average narrows the direct gaps by under a third of the least one, so the bands are taken not to be inverted by it."]}, "run_times": {"relaxation_and_ground_state": ["The learned potential PET-OMat, first guess at the structure, which DFT may not use (16 atoms): 10 s on 4 vCPUs (AMD EPYC).", "r²SCAN single point, 5 runs (16 atoms, spin-polarised): from 57 s to 1.8 min (both of those: 3×3×3 k-mesh, light settings) on 4 vCPUs (Intel Xeon), summing to 6.8 min.", "r²SCAN single point, 9 runs (spin-polarised): from 21 s (32 atoms, 25 k-points, light settings) to 4.8 min (64 atoms, 16 k-points, light settings) on 16 vCPUs, summing to 15 min.", "r²SCAN relaxation (16 atoms, 4×4×4 k-mesh, spin-polarised, 6 steps): 3.1 min on 16 vCPUs (Intel Xeon).", "r²SCAN single point with band energies, 3 runs (16 atoms, spin-polarised): from 33 s (3×3×3 k-mesh, bands at 16 k-points) to 71 s (128 k-points, bands at 61 k-points) on 16 vCPUs (Intel Xeon), summing to 2.8 min.", "r²SCAN+SOC single point with band energies, 2 runs (16 atoms, 3×3×3 k-mesh): 2.8 min (bands at 16 k-points) and 7.1 min (with a search for the band edges over many further k-points) on 16 vCPUs (Intel Xeon).", "Together these used 8.7 vCPU-hours."]}}